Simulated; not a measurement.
{"formula": "RbBiIn2I6", "space_group": "R3", "property": "electric field gradients and quadrupole couplings", "method": {"name": "r²SCAN+rVV10", "program": "dft", "known_error": "In our tests on 74 crystals, 83 quadrupole couplings of various elements lay typically 10% from the measured ones, and within 25% four times in five, though small ones can be far off."}, "notes": ["The gradients are for atoms at rest. Vzz is the tensor's principal value of largest size. A coupling is the size of eQVzz/h, for the isotope's tabulated quadrupole moment Q (Stone, IAEA, INDC(NDS)-0833, 2021, and for Bi arXiv:2503.19488). A site's number counts its element's sites in the structure's order. The gradients are calculated with harder PAW data than usual, which can change the gradients at elements other than Bi by about a tenth.", "Spin–orbit coupling is left out, which can move the gradients at and beside Bi, In and I. In our tests it moved some heavy elements' by next to nothing, and Bi's in Bi₂Se₃ by over half.", "The remaining notes are on the crystal's structure and ground state.", "Without spin–orbit coupling, the gap in r²SCAN+rVV10 of a compound of Pb, Bi or Po can be far wider than the real one, as it is in PbTe and Bi₂Te₃.", "With spin–orbit coupling a gap in r²SCAN+rVV10 is usually too narrow, so it needn't be nearer the real one than the gap without."], "caution": "Some of these results are doubtful; see the notes after them.", "structure": {"cell": {"a": 8.298, "c": 23.27}, "sites": [["Rb", "3a", 0, 0, 0], ["Bi", "3a", 0, 0, 0.4955], ["In", "3a", 0, 0, 0.3146], ["In", "3a", 0, 0, 0.8274], ["I", "9b", -0.022, 0.2895, 0.571], ["I", "9b", 0.0345, 0.717, 0.4133]], "relaxed_in": "r²SCAN+rVV10", "starting_structure": "a calculated one from the Alexandria database"}, "values": {"sites": {"Rb": {"Vzz_1e21_V_per_m2": 0.22, "asymmetry": 0.0, "isotope": "87Rb", "quadrupole_coupling_size_MHz": 0.725, "highest_NQR_line_MHz": 0.363}, "Bi": {"Vzz_1e21_V_per_m2": -0.74, "asymmetry": 0.0, "Vzz_axis": "along c", "isotope": "209Bi", "quadrupole_coupling_size_MHz": 7.51, "highest_NQR_line_MHz": 1.25}, "In1": {"Vzz_1e21_V_per_m2": -0.9, "asymmetry": 0.0, "isotope": "115In", "quadrupole_coupling_size_MHz": 16.8, "highest_NQR_line_MHz": 2.8}, "In2": {"Vzz_1e21_V_per_m2": -0.076, "asymmetry": 0.0, "isotope": "115In", "quadrupole_coupling_size_MHz": 1.41, "highest_NQR_line_MHz": 0.235}, "I1": {"Vzz_1e21_V_per_m2": 42.0, "asymmetry": 0.38, "isotope": "127I", "quadrupole_coupling_size_MHz": 699, "highest_NQR_line_MHz": 204}, "I2": {"Vzz_1e21_V_per_m2": -24.9, "asymmetry": 0.97, "isotope": "127I", "quadrupole_coupling_size_MHz": 415, "highest_NQR_line_MHz": 110}}}, "ground_state": {"method": "r²SCAN+rVV10", "program": "dft", "energy_above_hull_meV_per_atom": 92, "magnetic_order": "none"}, "notes_on_the_results": {"notes": ["By Löwdin's projections, Bi's p orbital along the axis of Vzz holds 0.76 electrons, and the two across it 0.76 each on average. These counts move charge from anions to cations, so they compare only between sites with like neighbours, and to about 0.03 electron. In our tests an imbalance of under 0.2 electron followed the gradient poorly.", "Where the asymmetry is near 1, Vzz's sign and axis say little.", "The remaining notes are on the crystal's structure and ground state.", "The crystal's relaxation moved far from the starting structure."]}, "run_times": {"this_property": ["r²SCAN+rVV10 single point with electric field gradients (10 atoms, 98 k-points, 800 eV cutoff): 3.4 min on 4 vCPUs (Intel Xeon).", "r²SCAN+rVV10 single point (10 atoms, 98 k-points): 94 s on 4 vCPUs (Intel Xeon).", "Together these used 20 vCPU-minutes."]}}